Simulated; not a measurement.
{"formula": "ZnGa2TeS3", "space_group": "P1", "property": "surface energy and band edges", "of": {"face": "(1 0 0)", "terminations": ["Te, with Ga at 0.69 Å beneath it as cut", "S, with Zn at 0.72 Å beneath it as cut"]}, "method": {"name": "r²SCAN on a slab", "program": "dft"}, "notes": ["The cut breaks 3.0 Ga–S (2.32 Å) and 3.0 Zn–Te (2.62 Å) bonds per nm², for the two new faces together.", "The slab's two sides differ, so its energy and stress are their means, and any pair of numbers is in the order of the terminations.", "The slab is bare and stoichiometric. A learned potential (PET-OMat) chose its cut.", "The values leave out spin–orbit coupling.", "The remaining notes are on the crystal's structure and ground state.", "The gap in r²SCAN is typically 20 to 30% too narrow, by our tests."], "caution": "Some of these results are doubtful; see the notes after them.", "structure": {"cell": {"a": 5.481, "b": 5.557, "c": 6.489, "alpha": 112.6, "beta": 112.85, "gamma": 92.03}, "sites": [["Zn", "1a", 0, 0, 0], ["Ga", "1a", 0.5234, 0.4839, 0.0059], ["Ga", "1a", 0.7853, 0.2654, 0.5238], ["Te", "1a", 0.3832, 0.8587, 0.2974], ["S", "1a", 0.1449, 0.1357, 0.7565], ["S", "1a", 0.6459, 0.6112, 0.7554], ["S", "1a", 0.8855, 0.3678, 0.2513]], "relaxed_in": "r²SCAN", "starting_structure": "a calculated one from the Open Quantum Materials Database", "slab": {"atoms": 35, "thickness_A": 24.7, "surface_cell": {"a": 5.56, "b": 6.49, "gamma": 112.6}}}, "values": {"mean_surface_energy_J_per_m2": null, "ionisation_energy_eV": null, "electron_affinity_eV": null}, "ground_state": {"method": "r²SCAN", "program": "dft", "energy_above_hull_meV_per_atom": 31, "magnetic_order": "none"}, "notes_on_the_results": {"notes": ["As cut, the slab has an electric field inside, from a polar cut or from charge that passes between its sides, and it wasn't relaxed. Another termination of this face needn't have one. Such a field tilts a slab's levels, and makes its energy depend on its thickness. So its figures are unreliable, and none is given as a value."], "on_the_method": {"known_error": "None applies, since it gives no value."}}, "run_times": {"this_property": ["The learned potential PET-OMat, first guess at the structure, which DFT may not use (7 atoms): 10 s on 4 vCPUs (AMD EPYC).", "The learned potential PET-OMat, screening and relaxations of candidate slabs, 6 runs (at most 128 atoms): from 46 s (1 face) to 4.4 min (14 faces) on 16 vCPUs, summing to 9.2 min.", "r²SCAN single point, 27 runs: from 11 s (42 atoms, 6 k-points, cell with vacuum) to 5.3 min (42 atoms, 81 k-points, cell with vacuum) on 16 vCPUs, summing to 39 min.", "r²SCAN single point, 6 runs: from 12 s (7 atoms, 60 k-points) to 25 s (14 atoms, 40 k-points) on 4 vCPUs (Intel Xeon), summing to 92 s.", "r²SCAN relaxation in a fixed cell, 2 runs (6 k-points, cell with vacuum, 6 steps): 47 s (42 atoms) and 89 s (56 atoms) on 16 vCPUs (Intel Xeon).", "r²SCAN single point with band energies (56 atoms, 8 k-points, bands at 22 k-points, cell with vacuum): 2.1 min on 16 vCPUs (Intel Xeon).", "r²SCAN single point with band energies, 2 runs (7 atoms, bands at 1 k-point): 11 s (48 k-points) and 13 s (64 k-points) on 4 vCPUs (Intel Xeon).", "HSE06 single point with band energies (7 atoms, 64 k-points, bands at 2 k-points): 24 s on 16 vCPUs (AMD EPYC).", "HSE06 single point (42 atoms, 6 k-points, cell with vacuum): 92 s on 16 vCPUs (AMD EPYC).", "Together these used 15 vCPU-hours.", "These runs were for 9 cuts of its faces together."]}}